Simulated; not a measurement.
{"formula": "Ti4Mo3Ni", "space_group": "Pmmm", "property": "electric field gradients and quadrupole couplings", "method": {"name": "r²SCAN", "program": "our DFT code", "known_error": "In our tests on 74 crystals, 83 quadrupole couplings of various elements lay typically 10% from the measured ones, and within 25% four times in five, though small ones can be far off."}, "notes": ["The gradients are for atoms at rest. Vzz is the tensor's principal value of largest size. A coupling is the size of eQVzz/h, for the isotope's tabulated quadrupole moment Q (Stone, IAEA, INDC(NDS)-0833, 2021). A site's number counts its element's sites in the structure's order.", "The gradient at Ni is less sure than the known error says. In our repeats of gradients over 0.3 × 10²¹ V/m² that passed our other checks, our DFT code's and VASP's sizes differed by over a quarter at 17 of 48 sites of Ni and 12 of 44 of Ir, against 4% of all others."], "caution": "Some of these results are doubtful; see the notes after them.", "structure": {"cell": {"a": 3.134, "b": 4.447, "c": 8.669}, "sites": [["Ti", "1a", 0, 0, 0], ["Ti", "1c", 0, 0, 0.5], ["Ti", "2r", 0, 0.5, 0.2566], ["Mo", "1f", 0.5, 0.5, 0], ["Mo", "2s", 0.5, 0, 0.2564], ["Ni", "1h", 0.5, 0.5, 0.5]], "relaxed_in": "r²SCAN", "starting_structure": "a calculated one from the Alexandria database"}, "values": {"sites": {"Ti1": {"Vzz_1e21_V_per_m2": 0.16, "asymmetry": 0.59, "Vzz_axis": "along b", "isotope": "49Ti", "quadrupole_coupling_size_MHz": 0.926, "highest_NQR_line_MHz": 0.191}, "Ti2": {"Vzz_1e21_V_per_m2": 1.46, "asymmetry": 0.35, "Vzz_axis": "along b", "isotope": "49Ti", "quadrupole_coupling_size_MHz": 8.72, "highest_NQR_line_MHz": 1.84}, "Ti3": {"Vzz_1e21_V_per_m2": 1.16, "asymmetry": 0.18, "Vzz_axis": "along c", "isotope": "49Ti", "quadrupole_coupling_size_MHz": 6.93, "highest_NQR_line_MHz": 1.48}, "Mo1": {"Vzz_1e21_V_per_m2": 2.26, "asymmetry": 0.93, "isotope": "95Mo", "quadrupole_coupling_size_MHz": 1.2, "highest_NQR_line_MHz": 0.321}, "Mo2": {"Vzz_1e21_V_per_m2": -4.14, "asymmetry": 0.98, "isotope": "95Mo", "quadrupole_coupling_size_MHz": 2.2, "highest_NQR_line_MHz": 0.585}, "Ni": {"Vzz_1e21_V_per_m2": 2.93, "asymmetry": 0.86, "isotope": "61Ni", "quadrupole_coupling_size_MHz": 11.5, "highest_NQR_line_MHz": 6.4}}}, "ground_state": {"method": "r²SCAN", "program": "our DFT code", "energy_above_hull_meV_per_atom": 62, "magnetic_order": "none"}, "notes_on_the_results": {"notes": ["At Ti1, a coarser mesh of k-points changes the gradient by 12%.", "At Mo1, Mo2 and Ni, a coarser mesh of k-points may change the gradient by up to a quarter, or by 0.04 × 10²¹ V/m² where it is small.", "Where the asymmetry is near 1, Vzz's sign and axis say little."]}, "run_times": {"this_property": ["Our DFT code, r²SCAN single point with electric field gradients, 2 runs (8 atoms): 11 s (1,500 k-points) and 26 s (3,276 k-points) on 16 vCPUs (AMD EPYC)."]}}